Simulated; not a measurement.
{"series": "Wet etching by HCl, with 3 further water molecules: Ge–OH, with H or GeH₃ on the centre", "what_changes": "the number of GeH₃ groups on the centre", "about": "These values are gathered from the members' own records, and the series may have further members that aren't given here. A pair of members is compared in the methods that have both. The methods disagree on it if two put it in opposite orders, each by more than any stated margin, and it's otherwise too close to tell if one is within that margin. Signs are counted likewise. A percentage is null where the mean size is within the margin. Agreement between methods doesn't show that they're right.", "quantities": [{"quantity": "the free-energy barrier at 25 °C, in kJ/mol, as the largest rise from the separate reactants, their complex or an intermediate", "methods_and_checks": ["Each cluster is a free molecule, whose name gives the bond that breaks after a dash, or as atoms 1 and 2 of its SMILES, and one step's rate isn't a film's etch rate. The functionals' values are def2-TZVPD single points by PySCF 2.15.1, in SMD water unless another continuum is named, on B3LYP-D4's structures, which a learned potential proposed, and with B3LYP-D4's vibrations. Any CCSD(T) is Psi4 1.11's DLPNO, with MP2's correction to the basis limit and ωB97M-V's solvation. The separate reactants are the cluster alone, and the etchant with its waters, each at 1 mol/L but for water, which is pure. Every method's barrier is along the path whose top is the lowest found by ωB97M-V, though it may start from a minimum beside that path, and every method's highest free energy is on that same path, which needn't be the lowest by the other methods. These calculations missed their check against measurements. ωB97M-V's barriers are 13 kJ/mol (17%) off on average for molecules in water, and order 49 of 53 clearly different pairs rightly, but its differences are about as far off as the measured ones are large. Against films' etch rates it's 27 kJ/mol (30%) off for Si, Ge and their compounds, and 44 (54%) too low for metals' oxides. It orders only 24 of 35 clear pairs of films rightly, and wrongly makes nitride faster than silica in dilute HF, and Ge slower than Si in H₂O₂.", "The etchant's parts start together, and the cost of bringing them together from a dilute bath is left out."], "members": [{"member": "GeH₃–OH", "note": "Associative. Its zero leaves out the coming together of Cl⁻ and H₃O⁺ from a dilute bath, whose free energy is +22 kJ/mol by ωB97M-V at 1 mol/L, from three waters round each.", "ωB97M-V": 26.4, "PBE0-D3(BJ)": 25.8, "r²SCAN-D4": 24.8, "LC-ωPBE-D3(BJ)": 26.4, "CCSD(T)": 32.1, "ωB97M-V in C-PCM": 22.7}, {"member": "GeH₂(GeH₃)–OH", "note": "Associative. Its zero leaves out the coming together of Cl⁻ and H₃O⁺ from a dilute bath, whose free energy is +22 kJ/mol by ωB97M-V at 1 mol/L, from three waters round each.", "ωB97M-V": 23.8, "PBE0-D3(BJ)": 24.7, "r²SCAN-D4": 24.2, "LC-ωPBE-D3(BJ)": 23.4, "ωB97M-V in C-PCM": 25.0}, {"member": "GeH(GeH₃)₂–OH", "note": "Associative. Its zero leaves out the coming together of Cl⁻ and H₃O⁺ from a dilute bath, whose free energy is +22 kJ/mol by ωB97M-V at 1 mol/L, from three waters round each.", "ωB97M-V": 19.6, "PBE0-D3(BJ)": 22.1, "r²SCAN-D4": 21.6, "LC-ωPBE-D3(BJ)": 18.9, "ωB97M-V in C-PCM": 18.9}, {"member": "Ge(GeH₃)₃–OH", "note": "Direct. Its zero leaves out the coming together of Cl⁻ and H₃O⁺ from a dilute bath, whose free energy is +22 kJ/mol by ωB97M-V at 1 mol/L, from three waters round each. Its record lists a doubt.", "ωB97M-V": 24.0, "PBE0-D3(BJ)": 28.6, "r²SCAN-D4": 28.0, "LC-ωPBE-D3(BJ)": 24.2, "ωB97M-V in C-PCM": 29.5}], "agreement": {"margin": 4.0, "all methods": {"on_each_member's_sign": {"agree": 4, "disagree": 0}, "on_each_pair's_order": {"agree": 1, "disagree": 0, "too_close_to_tell": 5}}, "PBE0-D3(BJ) against ωB97M-V": {"on_each_member's_sign": {"agree": 4, "disagree": 0}, "on_each_pair's_order": {"agree": 1, "disagree": 0, "too_close_to_tell": 5}, "mean_difference": 1.85, "mean_absolute_difference_as_percent_of_the_mean_size": 9.2, "mean_absolute_difference_in_changes_between_members_as_percent_of_their_mean_size": null}, "r²SCAN-D4 against ωB97M-V": {"on_each_member's_sign": {"agree": 4, "disagree": 0}, "on_each_pair's_order": {"agree": 1, "disagree": 0, "too_close_to_tell": 5}, "mean_difference": 1.2, "mean_absolute_difference_as_percent_of_the_mean_size": 8.5, "mean_absolute_difference_in_changes_between_members_as_percent_of_their_mean_size": null}, "LC-ωPBE-D3(BJ) against ωB97M-V": {"on_each_member's_sign": {"agree": 4, "disagree": 0}, "on_each_pair's_order": {"agree": 3, "disagree": 0, "too_close_to_tell": 3}, "mean_difference": -0.225, "mean_absolute_difference_as_percent_of_the_mean_size": 1.4, "mean_absolute_difference_in_changes_between_members_as_percent_of_their_mean_size": null}, "ωB97M-V in C-PCM against ωB97M-V": {"on_each_member's_sign": {"agree": 4, "disagree": 0}, "on_each_pair's_order": {"agree": 2, "disagree": 0, "too_close_to_tell": 4}, "mean_difference": 0.575, "mean_absolute_difference_as_percent_of_the_mean_size": 11.8, "mean_absolute_difference_in_changes_between_members_as_percent_of_their_mean_size": null}}}, {"quantity": "the path's highest free energy above the separate reactants at 25 °C, in kJ/mol", "methods_and_checks": ["Each cluster is a free molecule, whose name gives the bond that breaks after a dash, or as atoms 1 and 2 of its SMILES, and one step's rate isn't a film's etch rate. The functionals' values are def2-TZVPD single points by PySCF 2.15.1, in SMD water unless another continuum is named, on B3LYP-D4's structures, which a learned potential proposed, and with B3LYP-D4's vibrations. Any CCSD(T) is Psi4 1.11's DLPNO, with MP2's correction to the basis limit and ωB97M-V's solvation. The separate reactants are the cluster alone, and the etchant with its waters, each at 1 mol/L but for water, which is pure. Every method's barrier is along the path whose top is the lowest found by ωB97M-V, though it may start from a minimum beside that path, and every method's highest free energy is on that same path, which needn't be the lowest by the other methods. These calculations missed their check against measurements. ωB97M-V's barriers are 13 kJ/mol (17%) off on average for molecules in water, and order 49 of 53 clearly different pairs rightly, but its differences are about as far off as the measured ones are large. Against films' etch rates it's 27 kJ/mol (30%) off for Si, Ge and their compounds, and 44 (54%) too low for metals' oxides. It orders only 24 of 35 clear pairs of films rightly, and wrongly makes nitride faster than silica in dilute HF, and Ge slower than Si in H₂O₂.", "The etchant's parts start together, and the cost of bringing them together from a dilute bath is left out."], "members": [{"member": "GeH₃–OH", "ωB97M-V": 26.4, "PBE0-D3(BJ)": 25.8, "r²SCAN-D4": 24.8, "LC-ωPBE-D3(BJ)": 26.4, "CCSD(T)": 32.1, "ωB97M-V in C-PCM": 22.7}, {"member": "GeH₂(GeH₃)–OH", "ωB97M-V": 23.8, "PBE0-D3(BJ)": 24.7, "r²SCAN-D4": 24.2, "LC-ωPBE-D3(BJ)": 23.4, "ωB97M-V in C-PCM": 25.0}, {"member": "GeH(GeH₃)₂–OH", "ωB97M-V": 19.6, "PBE0-D3(BJ)": 22.1, "r²SCAN-D4": 21.6, "LC-ωPBE-D3(BJ)": 18.9, "ωB97M-V in C-PCM": 18.9}, {"member": "Ge(GeH₃)₃–OH", "ωB97M-V": 24.0, "PBE0-D3(BJ)": 28.6, "r²SCAN-D4": 28.0, "LC-ωPBE-D3(BJ)": 24.2, "ωB97M-V in C-PCM": 29.5}], "agreement": {"margin": 4.0, "all methods": {"on_each_member's_sign": {"agree": 4, "disagree": 0}, "on_each_pair's_order": {"agree": 1, "disagree": 0, "too_close_to_tell": 5}}, "PBE0-D3(BJ) against ωB97M-V": {"on_each_member's_sign": {"agree": 4, "disagree": 0}, "on_each_pair's_order": {"agree": 1, "disagree": 0, "too_close_to_tell": 5}, "mean_difference": 1.85, "mean_absolute_difference_as_percent_of_the_mean_size": 9.2, "mean_absolute_difference_in_changes_between_members_as_percent_of_their_mean_size": null}, "r²SCAN-D4 against ωB97M-V": {"on_each_member's_sign": {"agree": 4, "disagree": 0}, "on_each_pair's_order": {"agree": 1, "disagree": 0, "too_close_to_tell": 5}, "mean_difference": 1.2, "mean_absolute_difference_as_percent_of_the_mean_size": 8.5, "mean_absolute_difference_in_changes_between_members_as_percent_of_their_mean_size": null}, "LC-ωPBE-D3(BJ) against ωB97M-V": {"on_each_member's_sign": {"agree": 4, "disagree": 0}, "on_each_pair's_order": {"agree": 3, "disagree": 0, "too_close_to_tell": 3}, "mean_difference": -0.225, "mean_absolute_difference_as_percent_of_the_mean_size": 1.4, "mean_absolute_difference_in_changes_between_members_as_percent_of_their_mean_size": null}, "ωB97M-V in C-PCM against ωB97M-V": {"on_each_member's_sign": {"agree": 4, "disagree": 0}, "on_each_pair's_order": {"agree": 2, "disagree": 0, "too_close_to_tell": 4}, "mean_difference": 0.575, "mean_absolute_difference_as_percent_of_the_mean_size": 11.8, "mean_absolute_difference_in_changes_between_members_as_percent_of_their_mean_size": null}}}, {"quantity": "the free energy of the whole reaction with the neutral reagent, between separate molecules with no explicit water at 25 °C, in kJ/mol", "methods_and_checks": ["Each cluster is a free molecule, whose name gives the bond that breaks after a dash, or as atoms 1 and 2 of its SMILES, and one step's rate isn't a film's etch rate. The functionals' values are def2-TZVPD single points by PySCF 2.15.1, in SMD water unless another continuum is named, on B3LYP-D4's structures, which a learned potential proposed, and with B3LYP-D4's vibrations. Any CCSD(T) is Psi4 1.11's DLPNO, with MP2's correction to the basis limit and ωB97M-V's solvation. The separate reactants are the cluster alone, and the etchant with its waters, each at 1 mol/L but for water, which is pure.", "Against eight measured equilibria, ωB97M-V's net reactions are 28 kJ/mol (109%) too favourable for the four in which HF replaces a borate's OH, and 6 (47%) off on average for the rest."], "members": [{"member": "GeH₃–OH", "ωB97M-V": -49.6, "PBE0-D3(BJ)": -53.8, "r²SCAN-D4": -48.7, "LC-ωPBE-D3(BJ)": -48.2, "CCSD(T)": -50.0, "ωB97M-V in C-PCM": -43.8}, {"member": "GeH₂(GeH₃)–OH", "ωB97M-V": -53.3, "PBE0-D3(BJ)": -57.2, "r²SCAN-D4": -51.5, "LC-ωPBE-D3(BJ)": -51.6, "CCSD(T)": -54.1, "ωB97M-V in C-PCM": -47.5}, {"member": "GeH(GeH₃)₂–OH", "ωB97M-V": -57.4, "PBE0-D3(BJ)": -60.9, "r²SCAN-D4": -54.7, "LC-ωPBE-D3(BJ)": -55.6, "CCSD(T)": -58.4, "ωB97M-V in C-PCM": -51.6}, {"member": "Ge(GeH₃)₃–OH", "ωB97M-V": -61.2, "PBE0-D3(BJ)": -65.1, "r²SCAN-D4": -58.6, "LC-ωPBE-D3(BJ)": -59.4, "CCSD(T)": -62.7, "ωB97M-V in C-PCM": -55.2}], "agreement": {"margin": 4.0, "all methods": {"on_each_member's_sign": {"agree": 4, "disagree": 0}, "on_each_pair's_order": {"agree": 3, "disagree": 0, "too_close_to_tell": 3}}, "PBE0-D3(BJ) against ωB97M-V": {"on_each_member's_sign": {"agree": 4, "disagree": 0}, "on_each_pair's_order": {"agree": 3, "disagree": 0, "too_close_to_tell": 3}, "mean_difference": -3.87, "mean_absolute_difference_as_percent_of_the_mean_size": 7.0, "mean_absolute_difference_in_changes_between_members_as_percent_of_their_mean_size": 5.4}, "r²SCAN-D4 against ωB97M-V": {"on_each_member's_sign": {"agree": 4, "disagree": 0}, "on_each_pair's_order": {"agree": 3, "disagree": 0, "too_close_to_tell": 3}, "mean_difference": 2.0, "mean_absolute_difference_as_percent_of_the_mean_size": 3.6, "mean_absolute_difference_in_changes_between_members_as_percent_of_their_mean_size": 15.9}, "LC-ωPBE-D3(BJ) against ωB97M-V": {"on_each_member's_sign": {"agree": 4, "disagree": 0}, "on_each_pair's_order": {"agree": 3, "disagree": 0, "too_close_to_tell": 3}, "mean_difference": 1.67, "mean_absolute_difference_as_percent_of_the_mean_size": 3.0, "mean_absolute_difference_in_changes_between_members_as_percent_of_their_mean_size": 3.3}, "CCSD(T) against ωB97M-V": {"on_each_member's_sign": {"agree": 4, "disagree": 0}, "on_each_pair's_order": {"agree": 4, "disagree": 0, "too_close_to_tell": 2}, "mean_difference": -0.925, "mean_absolute_difference_as_percent_of_the_mean_size": 1.7, "mean_absolute_difference_in_changes_between_members_as_percent_of_their_mean_size": 9.0}, "ωB97M-V in C-PCM against ωB97M-V": {"on_each_member's_sign": {"agree": 4, "disagree": 0}, "on_each_pair's_order": {"agree": 4, "disagree": 0, "too_close_to_tell": 2}, "mean_difference": 5.85, "mean_absolute_difference_as_percent_of_the_mean_size": 10.6, "mean_absolute_difference_in_changes_between_members_as_percent_of_their_mean_size": 1.5}}}]}